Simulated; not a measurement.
{"formula": "SiC", "space_group": "R3m", "property": "lattice thermal conductivity", "of": {"temperature_K": 600}, "method": {"name": "the phonons' Boltzmann equation with three-phonon, four-phonon and isotope scattering, and wave-like tunnelling between branches, on forces from r²SCAN", "program": "Our DFT code, phono3py 4.13 and FourPhonon 1.3, with our own scripts for the force constants", "known_error": "In our test of r²SCAN near 300 K on 44 crystals that are bonded in three dimensions, it lay typically 13% above single crystals' measured values and 50% above polycrystals', and one in ten was off by a factor of 2."}, "notes": ["The conductivity is a mean over directions, for the perfect lattice as it is at 0 K, whether or not that survives to this temperature.", "The force constants were fitted to the forces in 100 randomly displaced supercells, with Born charges found by perturbation theory in our DFT code with r²SCAN.", "The strongest bonds set the cubic forces' share, which says little of a loosely held atom.", "The carriers' medians are weighted by the heat that each mode carries, and that of the free path needn't be the product of the other two. These medians follow whichever modes still carry the heat, so more scattering can raise them.", "Branches are counted from the lowest at each wavevector.", "The phonons' mesh has 507 wavevectors, and a listed mode's share of the heat is that of all its equivalent wavevectors together. The modes nearest Γ also stand for the longer waves that the mesh misses, so their shares, and those of the lowest frequencies, depend on the mesh.", "Tunnelling between branches is in the conductivity, and is left out of the shares of the heat and of the medians.", "The grains' walls are taken to scatter every phonon. The values by axis within one grain have the bulk crystal's tunnelling.", "An element's sites are numbered in the order in which the structure lists them.", "Wavevectors q are in the reciprocal axes of the conventional cell.", "The remaining notes are on the crystal's structure and ground state.", "The gap in r²SCAN is typically 20 to 30% too narrow, by our tests."], "caution": "The crystal's structure or ground state is in some doubt; see the notes after the results.", "structure": {"cell": {"a": 3.079, "c": 52.864}, "sites": [["Si", "3a", 0, 0, 0], ["Si", "3a", 0, 0, 0.0953], ["Si", "3a", 0, 0, 0.2381], ["Si", "3a", 0, 0, 0.381], ["Si", "3a", 0, 0, 0.5238], ["Si", "3a", 0, 0, 0.6191], ["Si", "3a", 0, 0, 0.8095], ["C", "3a", 0, 0, 0.0357], ["C", "3a", 0, 0, 0.131], ["C", "3a", 0, 0, 0.2739], ["C", "3a", 0, 0, 0.4168], ["C", "3a", 0, 0, 0.5595], ["C", "3a", 0, 0, 0.6548], ["C", "3a", 0, 0, 0.8453]], "relaxed_in": "r²SCAN", "starting_structure": "a calculated one from the Materials Project"}, "values": {"conductivity_W_per_m_K": 140, "conductivity_by_axis_W_per_m_K": {"a": 150, "b": 150, "c": 100}, "isotopically_pure_conductivity_W_per_m_K": 140, "conductivity_in_100_nm_grains_W_per_m_K": 60, "conductivity_by_axis_within_one_100_nm_grain_W_per_m_K": {"a": 68, "b": 68, "c": 44}, "frequency_below_which_heat_is_carried_in_100_nm_grains_cm-1": {"50%": 295, "90%": 479}, "percent_of_heat_by_the_lowest_three_branches_in_100_nm_grains": 26, "lattice_thermal_diffusivity_mm2_per_s": 41, "isochoric_heat_capacity_MJ_per_m3_K": 3.33, "heat_carriers": {"median_free_path_nm": 120, "median_speed_km_per_s": 6.9, "median_lifetime_ps": 17, "percent_of_heat_capacity_that_carries_half_the_heat": 1.9}, "frequency_below_which_heat_is_carried_cm-1": {"50%": 200, "90%": 395}, "percent_of_heat_by_frequency_cm-1": {"0 to 50": 5, "50 to 100": 12, "100 to 150": 21, "150 to 200": 12, "200 to 250": 9, "250 to 300": 14, "300 to 350": 11, "350 to 400": 6, "400 to 450": 3, "450 to 500": 2, "over 500": 4}, "percent_of_heat_by_branch": {"1": 18, "2": 16, "3": 12, "4": 7, "5": 10, "6": 4, "7 to 42": 34}, "modes_that_carry_the_most_heat": [{"branch": 3, "at": "q = (1/13, 0, 0)", "equivalent_wavevectors": 6, "frequency_cm-1": 123, "speed_km_per_s": 12, "lifetime_ps": 60, "percent_of_heat": 4.8}, {"branch": 1, "at": "q = (1/13, 0, 0)", "equivalent_wavevectors": 6, "frequency_cm-1": 71, "speed_km_per_s": 7.2, "lifetime_ps": 160, "percent_of_heat": 4.5}, {"branch": 2, "at": "q = (1/13, 0, 0)", "equivalent_wavevectors": 6, "frequency_cm-1": 75, "speed_km_per_s": 7.5, "lifetime_ps": 120, "percent_of_heat": 3.4}, {"branch": 5, "at": "q = (1/13, 0, 1)", "equivalent_wavevectors": 6, "frequency_cm-1": 142, "speed_km_per_s": 12, "lifetime_ps": 52, "percent_of_heat": 3.1}, {"branch": 5, "at": "q = (0, 1/13, 1)", "equivalent_wavevectors": 6, "frequency_cm-1": 139, "speed_km_per_s": 11, "lifetime_ps": 55, "percent_of_heat": 2.7}, {"branch": 2, "at": "q = (0, 0, 1)", "equivalent_wavevectors": 2, "frequency_cm-1": 46, "speed_km_per_s": 7.2, "lifetime_ps": 390, "percent_of_heat": 2.4}, {"branch": 1, "at": "q = (0, 0, 1)", "equivalent_wavevectors": 2, "frequency_cm-1": 46, "speed_km_per_s": 7.2, "lifetime_ps": 390, "percent_of_heat": 2.4}, {"branch": 1, "at": "q = (1/13, 1/13, 1)", "equivalent_wavevectors": 12, "frequency_cm-1": 131, "speed_km_per_s": 6.5, "lifetime_ps": 58, "percent_of_heat": 1.6}], "heat_capacity_weighted_anharmonic_linewidth_percent_of_frequency": 0.38, "cubic_forces_at_classical_thermal_displacements_percent_of_harmonic": 14, "four_phonon_percent_of_heat_carrying_phonons_scattering": 3, "tunnelling_percent_of_conductivity": 1}, "ground_state": {"method": "r²SCAN", "program": "our DFT code", "energy_above_hull_meV_per_atom": 0, "magnetic_order": "none"}, "notes_on_the_results": {"notes": ["The conductivity would be 4% higher without four-phonon scattering, and 4% lower in the relaxation-time approximation.", "Our own correction for the longest sound waves, which phono3py's mesh samples poorly, gives 11% of the conductivity.", "By the fitted force constants, the lowest optical mode at Γ is 129 cm⁻¹, moving the atoms mostly perpendicular to c, with 71% of its kinetic energy on Si (20% on Si1 and 18% on Si5) and 29% on C; and the lowest mode of the waves that double the cell, at q = (0, 0, 3/2), is 68 cm⁻¹, moving the atoms mostly perpendicular to c, with 70% of its kinetic energy on Si (20% on Si7 and 18% on Si5) and 30% on C.", "A separate calculation of its harmonic spectrum, by frozen waves, found no imaginary mode at its own wavevectors.", "The remaining notes are on the crystal's structure and ground state.", "Another structure of this formula is level with the crystal within the error of its estimate. The estimate rests on a stored DFT result in VASP's r²SCAN, shifted by a fit to the scale of our DFT code's r²SCAN. Only the shift depends on a structure that a learned potential relaxed."]}, "run_times": {"this_property": ["Drawing of randomly displaced supercells: 1 s on 4 vCPUs (AMD EPYC).", "Our DFT code, r²SCAN single point, 86 runs: from 6 s (70 atoms, 6 k-points) to 21 s (70 atoms, 30 k-points) on 16 vCPUs (AMD EPYC), summing to 13 min.", "Our DFT code, r²SCAN single point, 18 runs (42 atoms): from 8 s to 11 s (both of those: 9 k-points) on 4 vCPUs (AMD EPYC), summing to 2.9 min.", "Our DFT code, r²SCAN DFPT permittivity and Born charges with their ground state (14 atoms, 64 k-points, further k-points of its own for the field's response): 12 s on 16 vCPUs (AMD EPYC).", "phono3py and FourPhonon, phonon Boltzmann transport with three-phonon scattering and randomly sampled four-phonon processes, after a fit of force constants to given forces (14 atoms, 507 three-phonon q-points): 3.4 min on 16 vCPUs (Intel Xeon).", "Together these used 4.6 vCPU-hours."]}}